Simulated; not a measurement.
{"formula": "OsSbSe", "space_group": "P2_1/c", "property": "elastic stiffness", "method": {"name": "r²SCAN, from the stresses under strains of about 1% with the atoms relaxed, at 0 K", "program": "dft", "known_error": "In our tests of r²SCAN on semiconductors and insulators without moments, the bulk modulus was typically 6% from the measured one (167 crystals), and the shear modulus 4%, mostly too high (57)."}, "notes": ["The constants are the independent ones, in Voigt's notation, with x along a and y in the plane of a and b.", "The first three moduli are a polycrystal's, as Hill's means of Reuss's and Voigt's bounds, and they give the sound speeds and the Debye temperature. The hydrostatic bulk modulus is a single crystal's, in the limit of zero pressure. The minimum conductivity is Cahill's estimate of what vibrations alone would carry in the same solid fully disordered, at high temperature, and isn't the crystal's.", "An elastically stable crystal can still have unstable vibrations.", "The values leave out spin–orbit coupling.", "The remaining notes are on the crystal's structure and ground state.", "The gap in r²SCAN is typically 20 to 30% too narrow, by our tests.", "With spin–orbit coupling a gap in r²SCAN is usually too narrow, so it needn't be nearer the real one than the gap without."], "values": {"bulk_modulus_GPa": 146, "shear_modulus_GPa": 98.2, "young_modulus_GPa": 241, "poisson_ratio": 0.23, "elastically_stable": true, "elastic_constants_GPa": {"C11": 273, "C12": 78.8, "C13": 75.8, "C22": 324, "C23": 65.0, "C33": 283, "C44": 89.4, "C55": 84.9, "C66": 111, "C15": 18.4, "C25": -17.5, "C35": -7.1, "C46": -24.5}, "density_g_per_cm3": 10.7, "hydrostatic_bulk_modulus_GPa": 146, "bulk_modulus_bounds_GPa": [146, 147], "shear_modulus_bounds_GPa": [95.2, 101], "universal_anisotropy_index": 0.31, "bulk_over_shear_modulus": 1.49, "young_moduli_along_x_y_z_GPa": [234, 289, 255], "linear_compressibilities_along_x_y_z_per_TPa": [2.4, 2.02, 2.43], "longitudinal_sound_speed_km_per_s": 5.08, "transverse_sound_speed_km_per_s": 3.02, "mean_sound_speed_km_per_s": 3.35, "debye_temperature_K": 366, "minimum_lattice_thermal_conductivity_W_per_m_K": 0.84}, "measured": ["Measured: density 10.89 g/cm³ (arsenopyrite type, 298 K, X-ray density)."], "structure": {"cell": {"a": 6.414, "b": 6.338, "c": 6.454, "beta": 112.8}, "sites": [["Os", "4e", 0.2131, 0.0053, 0.2001], ["Sb", "4e", 0.3553, 0.635, 0.121], ["Se", "4e", 0.1502, 0.1331, 0.8175]], "relaxed_in": "r²SCAN", "starting_structure": "a calculated one from the Materials Project"}, "ground_state": {"method": "r²SCAN", "program": "dft", "energy_above_hull_meV_per_atom": 0, "magnetic_order": "none"}, "run_times": {"this_property": ["r²SCAN relaxation in a fixed cell for the elastic constants, 8 runs (12 atoms, 72 k-points, 5 steps): 12 to 19 s each on 16 vCPUs (AMD EPYC), summing to 2.0 min."]}}